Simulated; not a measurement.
{"what": "The least recoil energy that knocks Mo off a surface, as in sputtering and in the ion step of plasma atomic layer etching", "surface": "bare Mo(100), then modified (added N: 1 in the cell, or 1.3 per nm²)", "kick": "It's given to the Mo atom, along the outward normal.", "series": "Other records change the material, its ending, the modifier, its coverage, the kicked atoms or the angle.", "method": "Born–Oppenheimer molecular dynamics in plane-wave PAW DFT, with r²SCAN in VASP, a cutoff of 400 eV and no dipole correction. It has a shifted 2×2 mesh, Gaussian smearing of 0.2 eV, whose free energy it follows, and the PAW files Mo and N.", "search": "The kicked atoms are given one common velocity, and the rest start still, at 0 K. Velocity Verlet moves them on VASP's forces, with no thermostat and a time step that keeps each move under about 0.1 Å. As bonds stretch, the electrons are solved again from spin-polarised starts, and a lower state is taken. A trial near the threshold then goes back to about where that state became the lower. The energy that it still gains is added to the outward motion of the kicked atoms and their ligands. A trial ends once the leading atom has turned back, or has come clear, with whatever it carries, by 2.5 Å more than the covalent radii's sum and at least 4 Å, or by 0.8 Å less once it's over the whole slab and pulled by under 0.2 eV/Å. One that does neither in 1.6 ps or 700 steps, or that nears the slab's next image, counts as not leaving. One that is clear counts as leaving if it has energy to spare. That is its kinetic energy along the normal, less the binding that remains and the numerical drift of the total energy, of which a hot molecule, or one with atoms that weren't kicked, is charged only its rise's share. The binding comes from the slab and the fragment calculated apart, each neutral and as it stands. Kicks are tried until one that takes it off and one that doesn't lie within 6%. That assumes that a stronger kick never does less, which can fail where the atom runs into others or can take them with it. Where that seemed likely, a weaker kick was tried too.", "limits": "This is one site and one direction, and counts only the first flight. What leaves is taken to be neutral, and the electrons stay in their lowest state that was found. Their total spin is free to change, which a real flight may be too quick for, and would then cost more. There are no vibrations, which would spread the threshold, and no spin–orbit coupling, which would lower it for a heavy open-shell atom. It isn't the ion energy at which sputtering begins, since an ion passes on only part of its energy, and that has to be turned outwards.", "check_against_measurements": "Three thresholds in r²SCAN were checked against electron-beam damage. A threshold's largest part is the energy to free an atom, which was checked by 24 elements' cohesive energies, without zero-point or spin–orbit terms. In r²SCAN those are a mean of 0.36 eV (6%) off, and the differences between elements 0.51 eV (25%), of which 94% have the right sign. The three thresholds meet the marks that were set beforehand, but those differences miss theirs, of 20%, so a comparison between elemental solids is rough. Mo's own cohesive energy is 5.70 eV, 16.5% under the measured one (Kittel, 2005). Its bonds to other elements weren't checked.", "slab": "Mo₅₆N, over 79 Å². The slab was cut from the bulk crystal, with 7 atomic layers. The lowest 2 are held at the bulk's places. The modified layer is the lowest, in r²SCAN+rVV10 in our DFT code, of those that learned potentials proposed after 6,340 trial structures. A plasma leaves a layer that is less ordered, and often thicker. Its lattice is r²SCAN+rVV10's, from our DFT code. Its free atoms were relaxed in r²SCAN in VASP, to a largest force of 0.04 eV/Å.", "threshold_in_r²SCAN": {"eV": 6.62, "between_eV": [6.438, 6.792], "found": "as the middle of those two kicks, to within 2.7%", "the_Mo_leaves_just_above_it_as": "Mo", "ratio_to_the_frozen_removal_energy": 1.02}, "doubts": ["Some of these results are doubtful; see the notes after them."], "the_kicked_atoms": {"about": "In r²SCAN, before the kick. Bonds are judged by distance, up to 1.25 times the covalent radii's sum, but none is counted between a compound's cations, and only one for an H on a non-metal. Bader's charges scatter by about 0.1 e between like atoms.", "kicked_mass_Da": 96.0, "depth_of_the_Mo_under_the_highest_atom_Å": 0.6, "bonds_to_the_rest_Å": {"Mo–Mo": [2.6, 2.63, 2.65, 2.78, 2.91, 2.92, 3.06, 3.15, 3.19], "Mo–N": [2.15]}, "Bader_charges_e": {"the_kicked_Mo": 0.21, "mean_of_the_atoms_that_hold_it": {"Mo": 0.07, "N": -1.29}}, "the_slab's_moment_μB": 9.46}, "frozen_removal_energy": {"about": "The energy to take the kicked atoms far away with every atom frozen, theirs and the slab's, as single points on the r²SCAN structure. The slab and the free atoms are each neutral, and each the lowest that a few starting spins led to. The other methods start from r²SCAN's electronic states, and only rVV10 has long-range dispersion. Nothing relaxes, so it's more than a desorption energy.", "eV": {"r²SCAN": 6.51, "r²SCAN+rVV10": 6.9, "PBEsol": 8.17, "RPBE": 6.3}, "the_methods": "agree that it costs energy", "spread_eV": 1.87, "spread_%_of_r²SCAN's": 28.7, "moments_in_r²SCAN_μB": {"free Mo": 6, "the slab that is left": 9.52}, "note": "The slab that is left has 0.1 μB in PBEsol and 0.1 μB in RPBE."}, "trials_in_r²SCAN": [{"kick_eV": 6.438, "outcome": "the Mo turned back", "after_fs": 335, "steps_calculated": 121, "highest_rise_Å": 3.55, "drift_of_the_total_energy_%_of_the_kick": -2.7}, {"kick_eV": 6.792, "outcome": "Mo leaves", "after_fs": 248, "steps_calculated": 90, "highest_rise_Å": 4.21, "kinetic_energy_along_the_normal_eV": 0.3, "binding_that_remains_eV": 0.17, "spare_eV": 0.17, "drift_of_the_total_energy_%_of_the_kick": -0.6}, {"kick_eV": 9.411, "outcome": "Mo leaves", "after_fs": 142, "steps_calculated": 55, "highest_rise_Å": 4.4, "kinetic_energy_along_the_normal_eV": 2.94, "binding_that_remains_eV": 0.14, "spare_eV": 2.84, "gained_by_changes_of_spin_state_eV": 0.4, "drift_of_the_total_energy_%_of_the_kick": -0.5}], "the_slowest_flight_that_left": {"about": "In r²SCAN, after the kick of 6.792 eV. The rise, the kinetic energy and the pull are along the normal, for the centre of mass of the kicked atoms with any ligands that hung on them, less any that have broken away. Their moment is that within the PAW spheres, which hold only part of it.", "columns": ["fs", "rise_Å", "kinetic_energy_eV", "the_cell's_potential_energy_eV", "pull_back_eV_per_Å", "moment_μB"], "rows": [[15.27, 0.55, 5.82, 0.92, 2.44, 1.74], [31.71, 1.08, 4.58, 2.08, 2.42, 3.09], [48.55, 1.56, 3.42, 3.17, 2.39, 3.72], [68.2, 2.03, 2.36, 4.18, 2.06, 4.08], [93.46, 2.52, 1.48, 5.04, 1.49, 4.3], [127.15, 3.02, 0.87, 5.62, 0.89, 4.43], [169.25, 3.52, 0.53, 5.88, 0.52, 4.51], [222.58, 4.01, 0.35, 6.12, 0.28, 4.55]], "hardest_pull_eV_per_Å": 2.54, "at_a_rise_of_Å": 0.46, "as_Mo_comes_clear": {"angle_from_the_normal_deg": 28, "kinetic_energy_of_its_sideways_motion_eV": 0.09, "kinetic_energy_of_the_slab_eV": 0.23, "largest_move_of_an_atom_of_the_slab_Å": 0.21}}, "least_energy_of_a_particle_that_could_give_the_kick": {"about": "By the kinematics of one elastic head-on collision, from the r²SCAN threshold. They hold only for one direct hit from behind the atom, as by an electron that has crossed a thin foil, and aren't thresholds for a plasma's ions.", "an_ion_eV": {"He": 43.0, "Ne": 11.5, "Ar": 7.97, "Kr": 6.65, "Xe": 6.78}, "an_electron_keV": 235.0}, "tests_of_the_method": {"The frozen removal energy in r²SCAN on a shifted 4×4 mesh": {"eV": 6.51, "difference_eV": 0.0, "difference_%": 0.0}}, "structure": {"about": "In Å, with atoms counted from 0.", "cell": [[8.893, 0.0, 0.0], [0.0, 8.893, 0.0], [0.0, 0.0, 23.9]], "symbols": ["Mo", "Mo", "Mo", "Mo", "Mo", "Mo", "Mo", "Mo", "Mo", "Mo", "Mo", "Mo", "Mo", "Mo", "Mo", "Mo", "Mo", "Mo", "Mo", "Mo", "Mo", "Mo", "Mo", "Mo", "Mo", "Mo", "Mo", "Mo", "Mo", "Mo", "Mo", "Mo", "Mo", "Mo", "Mo", "Mo", "Mo", "Mo", "Mo", "Mo", "Mo", "Mo", "Mo", "Mo", "Mo", "Mo", "Mo", "Mo", "Mo", "Mo", "Mo", "Mo", "Mo", "Mo", "Mo", "Mo", "N"], "positions": [[0.0, 2.223, 2.0], [2.223, 4.446, 2.0], [0.0, 6.67, 2.0], [2.223, 0.0, 2.0], [4.446, 2.223, 2.0], [6.67, 4.446, 2.0], [4.446, 6.67, 2.0], [6.67, 0.0, 2.0], [0.0, 0.0, 3.572], [2.223, 2.223, 3.572], [0.0, 4.446, 3.572], [2.223, 6.67, 3.572], [4.446, 0.0, 3.572], [6.67, 2.223, 3.572], [4.446, 4.446, 3.572], [6.67, 6.67, 3.572], [0.0, 6.673, 5.109], [2.227, 0.0, 5.11], [0.0, 2.22, 5.109], [2.227, 4.446, 5.109], [4.446, 6.673, 5.111], [6.666, 0.0, 5.111], [4.446, 2.219, 5.11], [6.666, 4.446, 5.109], [0.0, 4.447, 6.695], [2.228, 6.674, 6.725], [0.0, 0.0, 6.706], [2.228, 2.218, 6.726], [4.447, 4.446, 6.705], [6.665, 6.674, 6.725], [4.447, 0.0, 6.741], [6.665, 2.218, 6.725], [0.0, 2.195, 8.243], [2.251, 4.446, 8.243], [0.0, 6.698, 8.243], [2.24, -0.001, 8.245], [4.447, 2.207, 8.245], [6.641, 4.446, 8.243], [4.447, 6.686, 8.248], [6.653, -0.001, 8.249], [0.003, 0.0, 9.866], [2.236, 2.21, 9.902], [0.0, 4.446, 9.729], [2.237, 6.681, 9.901], [4.445, 0.001, 9.948], [6.658, 2.21, 9.901], [4.446, 4.443, 9.866], [6.657, 6.681, 9.899], [-0.009, 6.514, 11.296], [2.105, 0.004, 11.248], [-0.009, 2.38, 11.297], [2.065, 4.454, 11.297], [4.441, 6.524, 11.253], [6.817, 0.004, 11.253], [4.441, 2.344, 11.249], [6.824, 4.454, 11.297], [0.0, 4.446, 11.897]], "held_atoms": [0, 1, 2, 3, 4, 5, 6, 7, 8, 9, 10, 11, 12, 13, 14, 15], "kicked_atoms": [48], "direction_of_the_kick": [0, 0, 1], "moves_of_over_0.2_Å_by_the_end_of_the_trial_at_6.792_eV": {"Mo 48": [-0.01, -0.67, 4.21], "Mo 53": [-0.19, 0.07, 0.0], "N 56": [0.0, -0.21, 0.01]}}, "notes_on_the_results": {"doubts": ["r²SCAN gives this metal's slab magnetic moments, which the real one probably lacks."]}, "run_times": ["r²SCAN relaxation in VASP (57 atoms): 2,397 s on 32 vCPUs (AMD EPYC).", "single point in VASP (r²SCAN), 6 runs (56 to 57 atoms): 1,780 to 3,876 s each on 32 vCPUs (AMD EPYC, Intel Xeon).", "single points of a free atom or molecule in VASP, in several spin states (r²SCAN) (1 atoms): 260 s on 16 vCPUs (AMD EPYC).", "a leg of a r²SCAN trajectory in VASP, 10 runs (57 atoms): 2,231 to 10,402 s each on 32 vCPUs (AMD EPYC, Intel Xeon).", "single points in VASP (r²SCAN, r²SCAN+rVV10, PBEsol, RPBE), 2 runs (56 to 57 atoms): 1,739 to 1,836 s each on 32 vCPUs (AMD EPYC).", "single points of a free atom or molecule in VASP, in several spin states (r²SCAN, r²SCAN+rVV10, PBEsol, RPBE) (1 atoms): 277 s on 16 vCPUs (AMD EPYC).", "r²SCAN single point in VASP, with Bader's charges by critic2 (57 atoms): 1,340 s on 32 vCPUs (AMD EPYC)."]}